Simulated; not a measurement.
{"material": "amorphous Ga₀.₉B₀.₁O₁.₅ on GaN", "family": "amorphous insulators on GaN and silicon carbide", "design": {"channel": "GaN", "host": "Ga", "guest": "B", "share": 0.1, "nitrogen": 0}, "what": "one cell of amorphous Ga₀.₉B₀.₁O₁.₅", "formula": "Ga45B5O75", "method": "Quenched from the melt with the learned potential PET-MAD, which also gave the vibrations, and relaxed with its cell in r²SCAN (our DFT code). The gap with vibrations is from one snapshot, so its difference from the gap at rest is noisy. A gap is at Γ. It passes over one filled level for every 20 anions, and up to as many empty ones that are spread over fewer than ten atoms. The optical permittivity is from r²SCAN in VASP.", "check_against_measurements": {"summary": "Barriers for holes were compared with 18 photoemission values from three groups, mostly of simple oxides on GaN. A change of insulator within one group's values was 0.63 eV off, against 1.03 eV for predicting no change, but among the metal oxides alone it was hardly better than predicting no change. Barriers for electrons failed the same check (1.6 eV off, no better than no change), and oxynitrides, the interface's own dipole and the other properties are unchecked.", "properties": {"barrier for holes": {"bar": "missed, with an error in a change of 0.63 eV, where 0.5 was allowed and predicting no change gives 1.03", "least_change_taken_as_resolved": "0.65 eV"}}, "failed": {"barrier for electrons": "an error in a change of 1.63 eV, against a bar of 0.50 and 1.60 for predicting no change"}}, "known_limit": "Against 12 measured cases on GaN and SiC, ten of this method's conduction edges were within about 0.8 eV, as often high as low. MgO's was about 3 eV too low, and that of an oxide of Al and Ti 1.5 eV too high. So a change in the barrier for electrons between insulators was no better than predicting none.", "caveats": ["By our own rule, a cell is partly crystallised if its cations' strongest Bragg peak is over half a perfect crystal's. Glassy ones have 0.15 to 0.4 of it, and some lie between.", "The hybrid's gaps of these glasses can miss those of real films by about 2 eV either way. Silica's is 9.9 eV against a measured 8.9 (Afanas'ev and Stesmans, 2000), and MgO's barriers on GaN are 2.3 eV for holes and 0.1 for electrons, against a measured 1.2 and 2.8 (Supardan and colleagues, 2019)."], "quench_ps": 14.4, "partly_crystallised": false, "density_g_cm3": 4.425, "optical_permittivity_zz": 3.082, "gap_ev": {"r2scan": 2.795, "hse06": 3.957, "dielectric_dependent_pbe0": 5.458, "dielectric_dependent_pbe0_with_vibrations": 5.362}, "cations": {"B": {"anions_around": 3.0, "median_bond_angstrom": 1.364}, "Ga": {"anions_around": 4.4, "median_bond_angstrom": 1.882}}, "largest_force_left_ev_angstrom": 0.059, "structure_from_learned_potential": {"lattice_angstrom": [[11.827, 0.0, 0.0], [0.0, 11.827, 0.0], [0.0, 0.0, 11.827]], "sites_fractional": [["O", 0.2713, 0.7623, 0.6685], ["O", 0.6889, 0.3001, 0.2789], ["O", 0.9192, 0.2927, 0.8582], ["O", 0.0206, 0.3319, 0.464], ["Ga", 0.4653, 0.6034, 0.9354], ["Ga", 0.5977, 0.088, 0.9346], ["Ga", 0.8286, 0.7528, 0.027], ["Ga", 0.5902, 0.3517, 0.9607], ["O", 0.7442, 0.3405, 0.033], ["O", 0.6776, 0.3438, 0.8058], ["Ga", 0.6242, 0.2812, 0.4437], ["Ga", 0.7333, 0.7644, 0.447], ["Ga", 0.5117, 0.9116, 0.0736], ["O", 0.4532, 0.4542, 0.9851], ["O", 0.9985, 0.564, 0.6013], ["O", 0.5329, 0.1769, 0.3612], ["O", 0.8238, 0.8946, 0.098], ["Ga", 0.3267, 0.9629, 0.2668], ["Ga", 0.5088, 0.0441, 0.4449], ["Ga", 0.76, 0.5005, 0.0598], ["O", 0.8487, 0.3784, 0.6142], ["Ga", 0.5865, 0.2376, 0.7352], ["Ga", 0.207, 0.7291, 0.3427], ["Ga", 0.9453, 0.6315, 0.8553], ["O", 0.0957, 0.9463, 0.0326], ["Ga", 0.0924, 0.5448, 0.4647], ["Ga", 0.8227, 0.3729, 0.769], ["Ga", 0.1893, 0.6023, 0.9542], ["O", 0.6055, 0.8443, 0.1817], ["O", 0.9478, 0.7458, 0.738], ["O", 0.6293, 0.0911, 0.746], ["O", 0.7767, 0.7238, 0.8778], ["O", 0.1395, 0.2383, 0.28], ["Ga", 0.7314, 0.9215, 0.2253], ["O", 0.6802, 0.5477, 0.6575], ["Ga", 0.6889, 0.9914, 0.6475], ["O", 0.4058, 0.8733, 0.8381], ["O", 0.3201, 0.6185, 0.869], ["Ga", 0.0493, 0.8633, 0.907], ["Ga", 0.9841, 0.018, 0.5886], ["O", 0.9097, 0.9362, 0.8754], ["O", 0.5588, 0.0683, 0.0964], ["O", 0.0469, 0.8711, 0.5715], ["Ga", 0.0519, 0.2315, 0.7841], ["Ga", 0.4573, 0.4246, 0.1411], ["Ga", 0.3217, 0.6468, 0.5772], ["Ga", 0.1021, 0.1065, 0.0275], ["O", 0.5316, 0.2919, 0.1125], ["Ga", 0.5841, 0.6856, 0.1545], ["O", 0.5927, 0.7781, 0.5011], ["O", 0.5471, 0.6706, 0.8169], ["O", 0.487, 0.7183, 0.0405], ["O", 0.6517, 0.0098, 0.4985], ["O", 0.9276, 0.0891, 0.4601], ["O", 0.6554, 0.5171, 0.9432], ["O", 0.4487, 0.5703, 0.5762], ["O", 0.9532, 0.4988, 0.3825], ["O", 0.7518, 0.114, 0.9564], ["Ga", 0.8585, 0.011, 0.0014], ["O", 0.9123, 0.5341, 0.0098], ["Ga", 0.1757, 0.3114, 0.4077], ["Ga", 0.2894, 0.7787, 0.8317], ["Ga", 0.2767, 0.1143, 0.5218], ["O", 0.2642, 0.087, 0.3362], ["O", 0.3268, 0.7423, 0.4471], ["O", 0.0942, 0.5834, 0.8278], ["O", 0.8812, 0.3159, 0.3253], ["B", 0.0004, 0.5662, 0.0847], ["O", 0.0835, 0.6961, 0.4331], ["O", 0.2069, 0.5396, 0.5798], ["O", 0.361, 0.9281, 0.116], ["O", 0.2557, 0.6153, 0.2513], ["O", 0.5835, 0.5169, 0.1786], ["O", 0.7235, 0.073, 0.2625], ["Ga", 0.8456, 0.2385, 0.9832], ["O", 0.1164, 0.3504, 0.7184], ["O", 0.8438, 0.9546, 0.6461], ["O", 0.2082, 0.7586, 0.9819], ["Ga", 0.9018, 0.238, 0.543], ["Ga", 0.2164, 0.8647, 0.0922], ["O", 0.1091, 0.535, 0.0624], ["O", 0.9775, 0.7379, 0.9722], ["B", 0.2628, 0.5052, 0.2777], ["O", 0.5257, 0.2212, 0.8861], ["O", 0.1604, 0.8794, 0.8035], ["O", 0.1286, 0.1526, 0.8872], ["O", 0.5123, 0.6702, 0.3014], ["Ga", 0.9844, 0.7311, 0.5796], ["Ga", 0.559, 0.4727, 0.5902], ["B", 0.1977, 0.1456, 0.2533], ["O", 0.5958, 0.9277, 0.9406], ["Ga", 0.5973, 0.1784, 0.2068], ["B", 0.7872, 0.3538, 0.2667], ["Ga", 0.1836, 0.8918, 0.6489], ["Ga", 0.8281, 0.8455, 0.7675], ["O", 0.4538, 0.9279, 0.3491], ["O", 0.9449, 0.1345, 0.0537], ["O", 0.8021, 0.4555, 0.2112], ["Ga", 0.4753, 0.7785, 0.4062], ["Ga", 0.6054, 0.548, 0.3319], ["O", 0.7441, 0.658, 0.1163], ["O", 0.977, 0.6268, 0.1819], ["Ga", 0.5496, 0.8294, 0.823], ["O", 0.2675, 0.2631, 0.5124], ["O", 0.1655, 0.0371, 0.5972], ["O", 0.753, 0.2069, 0.4909], ["O", 0.3376, 0.429, 0.2355], ["O", 0.8471, 0.5316, 0.7811], ["B", 0.9524, 0.383, 0.3844], ["Ga", 0.8349, 0.5427, 0.6114], ["O", 0.6097, 0.4411, 0.44], ["O", 0.9711, 0.1616, 0.6642], ["O", 0.8367, 0.6917, 0.5416], ["Ga", 0.7797, 0.0609, 0.4123], ["O", 0.7934, 0.8837, 0.3641], ["O", 0.5554, 0.3119, 0.6007], ["Ga", 0.6883, 0.5998, 0.8127], ["Ga", 0.1163, 0.4964, 0.7005], ["Ga", 0.8662, 0.5857, 0.2755], ["O", 0.2083, 0.8554, 0.2519], ["O", 0.1994, 0.1001, 0.1482], ["O", 0.1864, 0.4628, 0.3622], ["O", 0.6713, 0.8571, 0.7274], ["O", 0.407, 0.0467, 0.5556], ["O", 0.7401, 0.6351, 0.3484]]}, "structure_after_r2scan": {"lattice_angstrom": [[11.764, 0.08, 0.055], [0.08, 11.889, 0.125], [0.055, 0.125, 11.785]], "sites_fractional": [["O", 0.2728, 0.7612, 0.6664], ["O", 0.6894, 0.2977, 0.2816], ["O", 0.9173, 0.2911, 0.856], ["O", 0.0226, 0.3339, 0.4665], ["Ga", 0.4689, 0.6043, 0.9366], ["Ga", 0.5974, 0.0892, 0.9351], ["Ga", 0.8304, 0.7524, 0.0274], ["Ga", 0.5908, 0.352, 0.9619], ["O", 0.7453, 0.3398, 0.033], ["O", 0.674, 0.3466, 0.8058], ["Ga", 0.6208, 0.2794, 0.4462], ["Ga", 0.7312, 0.7631, 0.4466], ["Ga", 0.5134, 0.9176, 0.0789], ["O", 0.4553, 0.4548, 0.9859], ["O", 0.9981, 0.5629, 0.6021], ["O", 0.5315, 0.176, 0.3634], ["O", 0.8247, 0.8925, 0.0976], ["Ga", 0.3213, 0.9645, 0.2653], ["Ga", 0.5083, 0.04, 0.4442], ["Ga", 0.7628, 0.4983, 0.0589], ["O", 0.8457, 0.3792, 0.6123], ["Ga", 0.5833, 0.2399, 0.7384], ["Ga", 0.2043, 0.7295, 0.3419], ["Ga", 0.9455, 0.6311, 0.8548], ["O", 0.0984, 0.9445, 0.0319], ["Ga", 0.0901, 0.5447, 0.4652], ["Ga", 0.8204, 0.3744, 0.7681], ["Ga", 0.1913, 0.6017, 0.9528], ["O", 0.6078, 0.8432, 0.1824], ["O", 0.9487, 0.745, 0.7356], ["O", 0.6285, 0.094, 0.748], ["O", 0.7796, 0.723, 0.8786], ["O", 0.1411, 0.2439, 0.2765], ["Ga", 0.7331, 0.9207, 0.2263], ["O", 0.6794, 0.5478, 0.6572], ["Ga", 0.6902, 0.9962, 0.6489], ["O", 0.4048, 0.8749, 0.8313], ["O", 0.3238, 0.6186, 0.8681], ["Ga", 0.0519, 0.8617, 0.9086], ["Ga", 0.9869, 0.0197, 0.5868], ["O", 0.911, 0.9345, 0.8753], ["O", 0.5588, 0.0704, 0.0993], ["O", 0.0468, 0.8706, 0.5678], ["Ga", 0.0513, 0.2305, 0.7815], ["Ga", 0.4595, 0.4255, 0.143], ["Ga", 0.3215, 0.6464, 0.5756], ["Ga", 0.1032, 0.1033, 0.027], ["O", 0.533, 0.2924, 0.1158], ["Ga", 0.5851, 0.6856, 0.1546], ["O", 0.5894, 0.7802, 0.4994], ["O", 0.5498, 0.6745, 0.8169], ["O", 0.4871, 0.7167, 0.0408], ["O", 0.6523, 0.0075, 0.4987], ["O", 0.9283, 0.0914, 0.4576], ["O", 0.6576, 0.5194, 0.944], ["O", 0.4503, 0.5704, 0.5728], ["O", 0.9497, 0.5004, 0.3845], ["O", 0.7519, 0.1139, 0.9563], ["Ga", 0.8598, 0.0096, 0.0], ["O", 0.9155, 0.5324, 0.0093], ["Ga", 0.1769, 0.3137, 0.4049], ["Ga", 0.2917, 0.7781, 0.8289], ["Ga", 0.2753, 0.1128, 0.5183], ["O", 0.2587, 0.0862, 0.3384], ["O", 0.3239, 0.743, 0.4447], ["O", 0.0962, 0.583, 0.8272], ["O", 0.8791, 0.3178, 0.3351], ["B", 0.0035, 0.5629, 0.0845], ["O", 0.0791, 0.6956, 0.4313], ["O", 0.2076, 0.5408, 0.5787], ["O", 0.3608, 0.9282, 0.1153], ["O", 0.255, 0.6184, 0.2495], ["O", 0.5837, 0.5168, 0.1808], ["O", 0.7242, 0.0718, 0.2625], ["Ga", 0.8458, 0.236, 0.9836], ["O", 0.117, 0.3505, 0.7183], ["O", 0.846, 0.9591, 0.6468], ["O", 0.2097, 0.7566, 0.9818], ["Ga", 0.8991, 0.2382, 0.5421], ["Ga", 0.2196, 0.8607, 0.0912], ["O", 0.1133, 0.5314, 0.0626], ["O", 0.9798, 0.7356, 0.9718], ["B", 0.2623, 0.5084, 0.2771], ["O", 0.5243, 0.2233, 0.89], ["O", 0.1601, 0.8773, 0.8008], ["O", 0.1281, 0.15, 0.8855], ["O", 0.5102, 0.6709, 0.3011], ["Ga", 0.984, 0.7318, 0.5768], ["Ga", 0.5609, 0.4719, 0.591], ["B", 0.1949, 0.1475, 0.2539], ["O", 0.5917, 0.9305, 0.9416], ["Ga", 0.5984, 0.1783, 0.2095], ["B", 0.7867, 0.3533, 0.2711], ["Ga", 0.1826, 0.8893, 0.6458], ["Ga", 0.8307, 0.847, 0.7667], ["O", 0.4512, 0.9295, 0.3463], ["O", 0.945, 0.1304, 0.0538], ["O", 0.8026, 0.4532, 0.2118], ["Ga", 0.4731, 0.7797, 0.4037], ["Ga", 0.6029, 0.5482, 0.3337], ["O", 0.7468, 0.656, 0.1181], ["O", 0.9786, 0.6221, 0.1813], ["Ga", 0.5501, 0.8322, 0.8245], ["O", 0.2688, 0.2615, 0.5093], ["O", 0.1631, 0.0359, 0.5949], ["O", 0.7492, 0.2035, 0.4967], ["O", 0.3384, 0.4318, 0.2371], ["O", 0.8477, 0.5315, 0.7807], ["B", 0.9513, 0.3858, 0.3891], ["Ga", 0.8349, 0.543, 0.6097], ["O", 0.6114, 0.4392, 0.441], ["O", 0.9719, 0.1621, 0.6626], ["O", 0.8355, 0.693, 0.5428], ["Ga", 0.7805, 0.0614, 0.4129], ["O", 0.7955, 0.8813, 0.3643], ["O", 0.5513, 0.3126, 0.6029], ["Ga", 0.6906, 0.602, 0.8116], ["Ga", 0.1173, 0.496, 0.7011], ["Ga", 0.8625, 0.5852, 0.2724], ["O", 0.2056, 0.8564, 0.2508], ["O", 0.197, 0.0994, 0.1506], ["O", 0.1846, 0.4654, 0.3612], ["O", 0.6732, 0.8611, 0.7293], ["O", 0.4048, 0.0424, 0.555], ["O", 0.7376, 0.6337, 0.3505]]}, "run_times": ["r²SCAN and HSE06 on the channel's crystal in our DFT code (4 atoms): 11 s on 16 vCPUs (Intel Xeon).", "melt, quench and vibrations of the glass with PET-MAD, 6 runs (125 atoms): 2,130 to 3,550 s each on 4 vCPUs (AMD EPYC).", "r²SCAN relaxation of the glass in our DFT code, 6 runs (125 atoms): 171 to 814 s each on 16 vCPUs (AMD EPYC, Intel Xeon).", "levels of the glass in our DFT code, once with HSE06 and twice with dielectric-dependent PBE0, 6 runs (125 atoms): 427 to 790 s each on 16 vCPUs (AMD EPYC, Intel Xeon).", "melt and quench of the insulator on the channel with PET-MAD, 10 runs (307 atoms): 1,586 to 2,294 s each on 16 vCPUs (AMD EPYC).", "r²SCAN relaxation of the stack in our DFT code, 10 runs (397 atoms): 339 to 1,345 s each on 16 vCPUs (Intel Xeon)."]}